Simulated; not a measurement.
{"formula": "CdS", "space_group": "F-43m", "property": "Bader charges", "method": {"name": "r²SCAN, with Bader's analysis of the density", "program": "our DFT code", "known_error": "In our tests on over 100 crystals, our DFT code's and VASP's mean charges of an element differed by 0.01 e in the median, and by about 0.3 e at most, in perchlorates, where our DFT code's match a calculation with all the electrons."}, "notes": ["A Bader charge is not an oxidation state: in a salt it's usually smaller, and in an alloy it also counts how the atoms share the space.", "Our own script averages the atoms' charges, and gives any maximum of the density on a bond between two like atoms of a non-metal or metalloid to those atoms.", "The remaining notes are on the crystal's structure and ground state.", "The gap in r²SCAN is typically 20 to 30% too narrow, by our tests."], "values": {"mean_charges_e": {"Cd": 0.94, "S": -0.94}, "mean_basin_volumes_Å3": {"Cd": 20.8, "S": 30.0}}, "structure": {"cell": {"a": 5.878}, "sites": [["Cd", "4a", 0, 0, 0], ["S", "4c", 0.25, 0.25, 0.25]], "relaxed_in": "r²SCAN", "starting_structure": "a measured one from the Crystallography Open Database"}, "ground_state": {"method": "r²SCAN", "program": "our DFT code", "energy_above_hull_meV_per_atom": 0, "magnetic_order": "none"}, "run_times": {"this_property": ["Our DFT code, r²SCAN single point with Bader charges (2 atoms, 9×9×9 k-mesh): 2 s on 4 vCPUs (AMD EPYC)."]}}